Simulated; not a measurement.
{"formula": "PaICl6", "space_group": "P-1", "property": "Bader charges", "method": {"name": "r²SCAN+rVV10, with Bader's analysis of the density", "program": "our DFT code", "known_error": "In our tests on over 100 crystals, our DFT code's and VASP's mean charges of an element differed by 0.01 e in the median, and by about 0.3 e at most, in perchlorates, where our DFT code's match a calculation with all the electrons."}, "notes": ["Sites are numbered by element in the order of the structure's list, and are given only where an element's atoms differ by 0.05 e or more.", "A Bader charge is not an oxidation state: in a salt it's usually smaller, and in an alloy it also counts how the atoms share the space.", "Our own script averages the atoms' charges, and gives any maximum of the density on a bond between two like atoms of a non-metal or metalloid to those atoms.", "The values leave out spin–orbit coupling.", "The remaining notes are on the crystal's structure and ground state.", "Few compounds of Pa have been made, so a missing competing phase is likelier than usual.", "Where empty 5f levels set the gap, that in r²SCAN+rVV10 can be far narrower than a hybrid functional's, and we haven't tested it against measurement.", "With spin–orbit coupling a gap in r²SCAN+rVV10 is usually too narrow, so it needn't be nearer the real one than the gap without."], "values": {"mean_charges_e": {"Pa": 2.65, "I": 0.42, "Cl": -0.51}, "charges_of_unlike_sites_e": {"Cl1": -0.53, "Cl2": -0.53, "Cl3": -0.48}, "mean_basin_volumes_Å3": {"Pa": 17.9, "I": 41.9, "Cl": 31.8}}, "structure": {"cell": {"a": 6.445, "b": 7.121, "c": 7.023, "alpha": 62.14, "beta": 63.75, "gamma": 78.93}, "sites": [["Pa", "1a", 0, 0, 0], ["I", "1e", 0.5, 0.5, 0], ["Cl", "2i", 0.2134, 0.3447, 0.6963], ["Cl", "2i", 0.2181, 0.9393, 0.2427], ["Cl", "2i", 0.3088, 0.7998, 0.7493]], "relaxed_in": "r²SCAN+rVV10", "starting_structure": "a calculated one from the Alexandria database"}, "ground_state": {"method": "r²SCAN+rVV10", "program": "our DFT code", "energy_above_hull_meV_per_atom": 32, "magnetic_order": "none"}, "run_times": {"this_property": ["Our DFT code, r²SCAN+rVV10 single point with Bader charges (8 atoms, 180 k-points): 26 s on 16 vCPUs (Intel Xeon)."]}}